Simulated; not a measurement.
{"formula": "C32H28Cl2CuN4O2", "space_group": "P-1", "property": "band gap", "method": {"name": "HSE06, without phonons or spin–orbit coupling", "program": "dft", "known_error": "In our tests on nine magnetic oxides of copper, HSE06's gap was always wider than the measured one, by 1.4 eV on average."}, "notes": ["The least direct gap is taken within one spin.", "Coordinates of k are in the reciprocal axes of the conventional cell.", "The remaining notes are on the crystal's structure and ground state.", "r²SCAN binds monovalent Cu in halides too weakly against divalent Cu and the metal, by 0.3 to 0.5 eV for each Cu atom in our tests against measurement. So it makes the real CuCl, CuBr and CuI unstable, and halides with less Cu too stable.", "r²SCAN+rVV10 can choose the wrong magnetic order, or give one to a crystal that really has none."], "caution": "The crystal's structure or ground state is in some doubt; see the notes after the results.", "structure": {"cell": {"a": 8.703, "b": 8.943, "c": 9.635, "alpha": 75.11, "beta": 67.39, "gamma": 79.73}, "sites": [["N", "2i", 0.0983, 0.8233, 0.1261], ["N", "2i", 0.2016, 0.5333, 0.9148], ["H", "2i", 0.0586, 0.2451, 0.3524], ["H", "2i", 0.1011, 0.2689, 0.5881], ["H", "2i", 0.1449, 0.5463, 0.7226], ["H", "2i", 0.1882, 0.3522, 0.8197], ["H", "2i", 0.1873, 0.8736, 0.6224], ["H", "2i", 0.2618, 0.5628, 0.3478], ["H", "2i", 0.3532, 0.4704, 0.7069], ["H", "2i", 0.3464, 0.9519, 0.1297], ["H", "2i", 0.393, 0.2492, 0.9485], ["H", "2i", 0.3777, 0.1857, 0.4803], ["H", "2i", 0.3964, 0.9646, 0.3642], ["H", "2i", 0.4232, 0.7554, 0.6369], ["H", "2i", 0.4261, 0.371, 0.4728], ["H", "2i", 0.5009, 0.1587, 0.1625], ["Cu", "1a", 0, 0, 0], ["C", "2i", 0.0062, 0.7829, 0.4041], ["C", "2i", 0.0315, 0.795, 0.5344], ["C", "2i", 0.1194, 0.6725, 0.9444], ["C", "2i", 0.1208, 0.8399, 0.2596], ["C", "2i", 0.1451, 0.692, 0.0856], ["C", "2i", 0.1712, 0.8612, 0.5201], ["C", "2i", 0.2223, 0.4716, 0.7835], ["C", "2i", 0.2334, 0.5492, 0.1385], ["C", "2i", 0.2599, 0.9082, 0.2439], ["C", "2i", 0.2702, 0.4588, 0.0277], ["C", "2i", 0.2858, 0.9159, 0.3754], ["C", "2i", 0.2904, 0.4949, 0.2612], ["C", "2i", 0.3651, 0.3181, 0.0342], ["C", "2i", 0.3848, 0.3518, 0.2714], ["C", "2i", 0.4224, 0.2674, 0.1565], ["C", "2i", 0.4445, 0.2856, 0.4035], ["O", "2i", 0.0381, 0.764, 0.8756], ["Cl", "2i", 0.261, 0.0541, 0.8275]], "relaxed_in": "r²SCAN+rVV10", "starting_structure": "a measured one from the Crystallography Open Database"}, "values": {"band_gap_eV": 2.48, "gap_type": "indirect", "valence_top_at": "zone-boundary point k = (0.5, 0.5, 0)", "conduction_bottom_at": "zone-boundary point k = (0, 0.5, 0)", "least_direct_gap_eV": 2.52, "least_direct_gap_at": "zone-boundary point k = (0, 0.5, 0)", "sizes_of_the_largest_moments_within_atomic_spheres_μB": {"Cu": 0.67}}, "ground_state": {"method": "r²SCAN+rVV10", "program": "dft", "energy_above_hull_meV_per_atom": 204, "band_gap_eV": 1.35, "magnetic_order": "ferromagnetic", "kind_of_order_is_decided_in_this_method": false}, "notes_on_the_results": {"notes": ["Both edges belong to the majority spin.", "The remaining notes are on the crystal's structure and ground state.", "The magnetic order is undecided, since the lowest states are too close to rank with confidence. The spins lie 8.7 Å or more apart and hardly couple, so they would be paramagnetic at all but the lowest temperatures."]}, "run_times": {"this_property": ["HSE06 single point with band energies (69 atoms, 12 k-points, bands at 7 k-points, spin-polarised): 99 s on 32 vCPUs (Intel Xeon)."]}}